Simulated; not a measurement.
{"formula": "Fe4Rh2Pd5", "space_group": "C2/m", "property": "band gap", "method": {"name": "HSE06, without phonons or spin–orbit coupling", "program": "dft", "known_error": "In our tests HSE06 closed several narrow gaps, of up to 0.3 eV, and an optical one of 0.75 eV. A zero can also be false where the real crystal has a lower symmetry."}, "notes": ["The remaining notes are on the crystal's structure and ground state.", "r²SCAN puts the magnetic metals Cr, Fe and Co too low in energy beside many of their compounds, so one that has been made can seem unstable, most of all where that element is among its competing phases.", "r²SCAN can give a metal moments that are too large, or that the real one lacks, and can choose the wrong order."], "caution": "The crystal's structure or ground state is in some doubt; see the notes after the results.", "values": {"band_gap_eV": 0.0}, "structure": {"cell": {"a": 8.684, "b": 3.878, "c": 9.306, "beta": 101.04}, "sites": [["Fe", "4i", 0.1908, 0, 0.2771], ["Fe", "4i", 0.4454, 0, 0.1815], ["Rh", "4i", 0.0761, 0, 0.6459], ["Pd", "2a", 0, 0, 0], ["Pd", "4i", 0.283, 0, 0.903], ["Pd", "4i", 0.3594, 0, 0.5505]], "relaxed_in": "r²SCAN", "starting_structure": "a calculated one from the Alexandria database"}, "ground_state": {"method": "r²SCAN", "program": "dft", "energy_above_hull_meV_per_atom": 77, "band_gap_eV": 0.0, "magnetic_order": "ferromagnetic"}, "notes_on_the_results": {"notes": ["Neither spin has a gap at the Fermi level in HSE06.", "The remaining notes are on the crystal's structure and ground state.", "The ground state leaves out spin–orbit coupling, which is strong on Rh, and can change or remove the moments, and with them the order and any gap."]}, "run_times": {"this_property": ["HSE06 single point with band energies (11 atoms, 108 k-points, bands at 15 k-points, spin-polarised): 72 s on 16 vCPUs (AMD EPYC).", "HSE06 single point (11 atoms, 108 k-points, spin-polarised): 1.9 min on 16 vCPUs (Intel Xeon).", "Together these used 50 vCPU-minutes."]}}